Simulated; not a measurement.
{"formula": "Y3Mg3IrPt2", "space_group": "P-62m", "property": "Bader charges", "method": {"name": "r²SCAN, with Bader's analysis of the density", "program": "our DFT code", "known_error": "In our tests on over 100 crystals, our DFT code's and VASP's mean charges of an element differed by 0.01 e in the median, and by about 0.3 e at most, in perchlorates, where our DFT code's match a calculation with all the electrons."}, "notes": ["A Bader charge is not an oxidation state: in a salt it's usually smaller, and in an alloy it also counts how the atoms share the space.", "Our own script averages the atoms' charges, and gives any maximum of the density on a bond between two like atoms of a non-metal or metalloid to those atoms.", "Electrons between the atoms, as in an electride, count as an atom's unless the density has a maximum there.", "The values leave out spin–orbit coupling."], "structure": {"cell": {"a": 7.299, "c": 4.105}, "sites": [["Y", "3f", 0.4051, 0, 0], ["Mg", "3g", 0.758, 0, 0.5], ["Ir", "1a", 0, 0, 0], ["Pt", "2d", "1/3", "2/3", 0.5]], "relaxed_in": "r²SCAN", "starting_structure": "a calculated one from the Open Quantum Materials Database"}, "values": {"mean_charges_e": {"Y": 1.67, "Mg": 1.45, "Ir": -3.77, "Pt": -2.79}, "mean_basin_volumes_Å3": {"Y": 16.2, "Mg": 6.9, "Ir": 44.1, "Pt": 38.0}}, "ground_state": {"method": "r²SCAN", "program": "our DFT code", "energy_above_hull_meV_per_atom": 10, "magnetic_order": "none"}, "run_times": {"this_property": ["Our DFT code, r²SCAN single point with Bader charges (9 atoms, 588 k-points): 31 s on 4 vCPUs (AMD EPYC)."]}}